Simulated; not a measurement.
{"material": "amorphous Si₆₅La₃₀B₅ oxynitride with 15% N", "nominal_atomic_percent": {"B": 1.85, "La": 11.12, "N": 9.44, "O": 53.49, "Si": 24.09}, "how_its_cells_were_made": "The learned potential PET-MAD-S 1.6 cooled 6 melts of about 100 atoms (starting temperature 4300 to 4500 K) at 120 K/ps, with its pressure corrected to DFT's, to 45% of their starting temperature, and then to 300 K in a few ps. VASP, in r²SCAN+rVV10 without spin, then relaxed each glass's atoms and volume at 0 K. Springs kept the hot anions from pairing. So fast a quench leaves more disorder than a real glass has, and the composition may really crystallise or unmix.", "caution": "Some of these results are doubtful; see the notes after them.", "cells": 5, "density": {"method": "The volume that VASP's r²SCAN+rVV10 gave after the learned potential's quench.", "known_error": "It was 4% from the measured density (root mean square) in 45 oxide glasses and dense films.", "g_per_cm3": 3.91}, "thermal_conductivity": {"method": "Calculated by the harmonic theory of Allen and Feldman, in r²SCAN+rVV10 without spin, by our plane-wave PAW DFT code. That relaxed each cell's atoms again at its volume, to 0.003 eV/Å, and found its force constants by perturbation theory, at 500 eV and Γ. They were interpolated to 4×4×4 wavevectors, with the long-ranged forces of the Born charges. A mode's diffusivity sums its couplings to the others by the heat flux, and we gave that sum's delta function a Gaussian's standard deviation of 1.3 to 1.4 meV, which is four spacings of the lower half of the modes. The modes have Bose–Einstein statistics, and the structure is frozen at every temperature. Anharmonicity, the long free paths of sound waves, any electrons' heat and a film's interfaces are left out.", "known_error": "It usually reads low, and it failed its check on films. For about 55 bulk oxide glasses at room temperature, it gave a median 0.8 of the measured value, and 0.65 to 1.1 for eight in ten. About a quarter of those were measured as diffusivities, which we multiplied by our own heat capacities. For 19 oxide and nitride films the median was 0.8 too, but that range was 0.5 to 1.6, and it predicted the changes between one laboratory's films no better than assuming none. In–Zn and In–Ga–Zn oxides read 0.45 to 0.75, and no oxide of Hf or Zr could be checked. Other temperatures are nearly unchecked, and the cold values can be much lower still, as Si₃N₄'s was at 100 K.", "numerical_tests": "In tests on three to fourteen oxide cells each, other k-points, a higher cutoff or HSE06 moved the value at 300 K by under 2%. Twice the atoms moved Al₂O₃'s by 2%, and SiO₂'s by −1 ± 8%. VASP's force constants, with our own sum, agreed within 3% in two cells.", "cautions": ["Some of these results are doubtful; see the notes after them."], "at_300_k_w_per_m_k": 0.688, "its_standard_error_over_the_cells": 0.03, "by_cell_at_300_k_w_per_m_k": {"1": 0.705, "2": 0.731, "3": 0.713, "4": 0.709, "5": 0.581}, "thermal_diffusivity_at_300_k_mm2_per_s": 0.353, "by_temperature_w_per_m_k": {"100 K": 0.343, "150 K": 0.474, "200 K": 0.568, "250 K": 0.636, "300 K": 0.688, "400 K": 0.757, "500 K": 0.8, "600 K": 0.827}, "notes_on_the_results": {"cautions": ["In cell 2, some interpolated modes away from Γ are imaginary, and are left out."]}}, "minimum_thermal_conductivity": {"method": "Cahill and Pohl's formula, for comparison, with the speeds of sound from Voigt's averages of VASP's r²SCAN+rVV10 elastic constants. For those a learned potential proposed how the ions follow a strain.", "known_error": "For about 75 oxides and nitrides, the value at 300 K was a median 1.0 times the measured one, and 0.7 to 1.6 for eight in ten. Such cells' Young's moduli average about a fifth under the measured ones, so the speeds are probably a tenth low.", "longitudinal_and_transverse_speeds_km_per_s": [5.31, 2.98], "at_300_k_w_per_m_k": 0.97, "at_high_temperature_w_per_m_k": 1.1}, "thermodynamics": {"method": "Our harmonic sums over the same r²SCAN+rVV10 modes of our DFT code, at constant volume.", "known_error": "They weren't checked against measurements. They leave out anharmonicity, expansion, the glass transition and the configurational entropy.", "heat_capacity_j_per_g_k": {"100 K": 0.2, "150 K": 0.299, "200 K": 0.379, "250 K": 0.445, "300 K": 0.498, "400 K": 0.577, "500 K": 0.629, "600 K": 0.664}, "vibrational_entropy_at_300_k_j_per_k_and_mole_of_atoms": 16.7, "zero_point_energy_mev_per_atom": 91.5}, "vibrations": {"method": "Our sums over the same harmonic r²SCAN+rVV10 modes and Allen–Feldman diffusivities of our DFT code, with the cells pooled. A participation ratio is 1 where all atoms share a mode's energy equally.", "known_error": "They weren't checked against measurements. In four cells of various glasses, VASP's wavenumbers agreed within about 5 cm⁻¹ (root mean square). So small a cell describes the lowest band poorly, and overstates a localised mode's participation ratio.", "columns": ["per cent of the modes", "their mean diffusivity in mm²/s", "per cent of the conductivity at 300 K", "their mean participation ratio at Γ", "per cent of the infrared intensity at Γ, by the Born charges of every cell"], "by_wavenumber_per_cm": {"0 to 100": [8.4, 0.564, 20.4, 0.17, 0.9], "100 to 200": [14.7, 0.418, 25.8, 0.34, 4.6], "200 to 300": [13.1, 0.336, 17.2, 0.41, 4.3], "300 to 400": [12.0, 0.341, 14.3, 0.4, 5.5], "400 to 500": [11.6, 0.339, 11.9, 0.43, 10.4], "500 to 600": [7.2, 0.233, 4.3, 0.35, 5.1], "600 to 700": [4.9, 0.181, 1.8, 0.27, 3.5], "700 to 800": [5.3, 0.132, 1.2, 0.19, 7.3], "800 to 900": [4.9, 0.101, 0.6, 0.12, 11.1], "900 to 1000": [7.8, 0.157, 1.2, 0.17, 22.1], "1000 to 1100": [6.1, 0.211, 1.0, 0.15, 15.1], "1100 to 1200": [2.8, 0.169, 0.3, 0.08, 6.0], "1200 to 1300": [0.7, 0.061, 0.0, 0.03, 2.0], "1300 to 1400": [0.2, 0.034, 0.0, 0.02, 0.8], "1400 to 1500": [0.1, 0.054, 0.0, 0.02, 0.4], "1800 to 1900": [0.1, 0.102, 0.0, 0.02, 0.6], "1900 to 2000": [0.1, 0.008, 0.0, 0.02, 0.3]}}, "dielectric_response": {"method": "Perturbation theory in r²SCAN+rVV10 by our DFT code, on a shifted 2×2×2 mesh, with the ions' part from the harmonic modes at Γ. One soft mode can dominate that part in a cell, so these are medians over every cell.", "known_error": "These weren't themselves checked against measurements. In 356 oxide cells both constants were a median 2% above those of a method in VASP, whose static constant erred by about 25% against measured oxides. That one was 1.6 to 1.8 times too high for five of nine films with much La or Zr, and only 0.4 to 0.6 of the four highest measured constants, those of Nb₂O₅, SrTa₂O₆, LaLuO₃ and a bismuth borate.", "electronic_dielectric_constant": 3.18, "static_dielectric_constant": 10.8, "mean_born_charges_e": {"B": 2.13, "La": 3.97, "N": -2.26, "O": -1.97, "Si": 3.23}}, "notes_on_the_results": {"caution": ["In these cells, as last relaxed in r²SCAN+rVV10 by our DFT code, boron has only two neighbours within 2 Å at 2 of 9 sites. The learned potential's fast quench often leaves such atoms, which a real glass needn't have. In r²SCAN+rVV10, cells with them typically have a harmonic mode at 1,800 to 2,100 cm⁻¹, which cells without them lack."], "remarks": ["One melt gave no relaxation. The relaxation stalled."]}, "run_times": ["r²SCAN+rVV10 relaxation, perturbation theory with a field and Allen–Feldman sums in our DFT code, 5 runs (97 to 102 atoms): 455 to 564 s each on 16 vCPUs (AMD EPYC)."]}